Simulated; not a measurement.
{"formula": "GaAl3Sb4", "space_group": "P-43m", "property": "Seebeck coefficient against doping and temperature", "of": {"carriers": "holes"}, "method": {"name": "Boltzmann equation at a constant relaxation time, on HSE06's bands with spin–orbit coupling, as our own script fitted them to its levels and r²SCAN's", "program": "The DFT code and BoltzTraP2 26.3.1", "known_error": "In our tests on 16 doped crystals with gaps under 1 eV in r²SCAN, it missed 66 measured coefficients by 20 μV/K in the median, and nine in ten by under 70."}, "notes": ["BoltzTraP2 interpolated the bands from 88 k-points that symmetry leaves distinct, and misses further points near the edges by about 1 meV.", "Each mass is that of one parabolic band with as many holes and the same conductivity or Seebeck coefficient.", "While one sign of carrier conducts, the coefficient depends on how the relaxation time changes with energy, and not on its length. The second set of values has scattering in proportion to the density of states, which in doped crystals missed measurements by more, nearly always falling short, and sometimes had the wrong sign.", "Doping only moves the Fermi level in the static crystal's bands, which is crude at 10²¹ per cm³. Phonon drag and polarons are left out, and whether the crystal can be so doped or so heated isn't calculated.", "The remaining notes are on the crystal's structure and ground state.", "Without spin–orbit coupling, a narrow gap in r²SCAN+rVV10 of a compound of Sb, Te, Hg or Tl can be too wide as well as too narrow.", "With spin–orbit coupling a gap in r²SCAN+rVV10 is usually too narrow, so it needn't be nearer the real one than the gap without."], "caution": "Some of these results are doubtful; see the notes after them.", "values": {"net_doping_per_cm3": [1e+18, 1e+19, 1e+20, 1e+21], "seebeck_coefficient_microvolt_per_K": {"300 K": [420, 229, 82, 25], "600 K": [519, 324, 150, 52], "900 K": [564, 385, 201, 81]}, "seebeck_coefficient_with_scattering_by_density_of_states_microvolt_per_K": {"300 K": [364, 178, 45, 1], "600 K": [456, 262, 94, 10], "900 K": [399, 314, 135, 24]}, "conductivity_over_relaxation_time_1e18_per_ohm_m_s": {"300 K": [0.079, 0.78, 7.1, 52], "600 K": [0.073, 0.72, 6.8, 51], "900 K": [0.069, 0.67, 6.4, 51]}, "undoped_seebeck_coefficient_microvolt_per_K": {"600 K": -302, "900 K": -183}, "undoped_seebeck_coefficient_with_scattering_by_density_of_states_microvolt_per_K": {"600 K": -718, "900 K": -475}, "undoped_conductivity_over_relaxation_time_1e18_per_ohm_m_s": {"600 K": 0.00049, "900 K": 0.016}, "undoped_carriers_of_each_sign_per_cm3": {"600 K": 2000000000000000.0, "900 K": 7.6e+16}, "fermi_level_below_the_valence_band_top_eV": {"300 K": [-0.06, 0.01, 0.12, 0.46], "600 K": [-0.18, -0.06, 0.1, 0.45], "900 K": [-0.32, -0.14, 0.07, 0.43]}, "conductivity_mass_in_electron_masses": {"300 K": [0.36, 0.36, 0.4, 0.54], "600 K": [0.39, 0.39, 0.41, 0.55], "900 K": [0.42, 0.42, 0.44, 0.56]}, "seebeck_mass_in_electron_masses": {"300 K": [0.57, 0.57, 0.62, 0.83], "600 K": [0.61, 0.61, 0.66, 0.88], "900 K": [0.66, 0.66, 0.7, 0.94]}, "highest_power_factor_over_relaxation_time_1e10_W_per_m_K2_s": {"300 K": 5.1, "600 K": 16, "900 K": 33}, "doping_at_that_power_factor_per_cm3": {"300 K": 4e+19, "600 K": 2e+20, "900 K": 1e+21}, "seebeck_coefficient_at_that_power_factor_microvolt_per_K": {"300 K": 128, "600 K": 110, "900 K": 81}, "with_a_coefficient_of_at_least_100_microvolt_per_K": {"highest_power_factor_over_relaxation_time_1e10_W_per_m_K2_s": {"900 K": 31}, "doping_at_that_power_factor_per_cm3": {"900 K": 6e+20}, "seebeck_coefficient_at_that_power_factor_microvolt_per_K": {"900 K": 100}}, "gap_of_these_bands_eV": 0.9}, "structure": {"cell": {"a": 6.146}, "sites": [["Ga", "1a", 0, 0, 0], ["Al", "3c", 0, 0.5, 0.5], ["Sb", "4e", 0.2494, 0.2494, 0.2494]], "relaxed_in": "r²SCAN+rVV10", "starting_structure": "an ordered model of a disordered alloy, made by putting other elements into a structure from the Materials Project or the Crystallography Open Database and relaxing it with the learned potential PET-OMat"}, "ground_state": {"method": "r²SCAN+rVV10", "program": "dft", "energy_above_hull_meV_per_atom": 2, "magnetic_order": "none"}, "notes_on_the_results": {"notes": ["The bands are r²SCAN's, corrected by a fit to HSE06's own levels at 36 k-points. Near the edges the fit misses a point that is left out of it by about 1 meV, on average.", "The bands have a gap of 0.90 eV, against a gap of 0.59 eV in r²SCAN with spin–orbit coupling.", "Within 0.3 eV of their top, the valence bands have maxima at Γ (one valley, shared by 2 bands).", "The undoped crystal's own electrons and holes change the coefficient by 10 μV/K or more up to 10¹⁸ per cm³ at 900 K, and the second set's often at heavier doping and lower temperature too. Those values hang on the gap, and on giving electrons and holes the same relaxation time.", "The undoped values hang on the gap, and the coefficient above all on the assumption that electrons and holes have the same relaxation time. At 600 and 900 K they hold only for a perfect crystal, since a real one's defects can outnumber so few carriers. At 300 K the gap is too wide for the sums to give them.", "The highest power factor is sought among the dopings of 10¹⁷ to 10²¹ per cm³ that give the coefficient the carriers' own sign, and leave the Fermi level within 0.5 eV of the gap. At 900 K it is still rising at one of those limits. At 900 K its coefficient is under 100 μV/K in size, so the carriers' own conduction of heat would leave a poor thermoelectric."]}, "run_times": {"this_property": ["r²SCAN single point, 2 runs (8 atoms): 5 s (54 k-points) and 8 s (256 k-points) on 4 vCPUs (AMD EPYC).", "r²SCAN single point with band energies, 2 runs (8 atoms, 5×5×5 k-mesh): 6 s (bands at 4 k-points) and 11 s (bands at 36 k-points) on 4 vCPUs (AMD EPYC).", "r²SCAN+SOC single point with band energies, 4 runs (8 atoms, 5×5×5 k-mesh): from 9 s (bands at 9 k-points) to 19 s (bands at 54 k-points) on 16 vCPUs (AMD EPYC), summing to 55 s.", "r²SCAN+SOC single point with band energies, 2 runs (8 atoms, 5×5×5 k-mesh, bands at 4 k-points): 13 s each on 4 vCPUs (AMD EPYC).", "Gaussian-process model of a hybrid's correction to the bands, 3 runs: 2 s each on 4 vCPUs (AMD EPYC), summing to 6 s.", "HSE06+SOC single point with band energies, 2 runs (8 atoms, 3×3×3 k-mesh, light settings): 2.4 min (bands at 18 k-points) and 4.0 min (bands at 14 k-points) on 16 vCPUs.", "BoltzTraP2, band interpolation and Boltzmann transport (8 atoms, 22 bands, 88 irreducible k-points): 12 s on 4 vCPUs (AMD EPYC).", "BoltzTraP2, band interpolation and search for valleys (8 atoms, 22 bands, 88 irreducible k-points): 6 s on 4 vCPUs (AMD EPYC).", "Together these used 2.0 vCPU-hours."]}}